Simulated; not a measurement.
{"formula": "Ca4P6O19", "space_group": "P-1", "property": "point defect", "of": {"defect": "S on O's site", "site": ["O", "2i", 0.1792, 0.9681, 0.4417]}, "method": {"name": "DD-RSH-CAM supercell at one k-point, with the atoms held where r²SCAN left them after a search in PBEsol, and corrected for its size", "program": "VASP 6.6.1, with our DFT code for the band gap and the permittivities, and pydefect 0.10.1 for the correction"}, "notes": ["Charges from +2 to −2 were calculated, in a supercell of 116 atoms whose images lie 11.3 Å apart. There, at one mean-value k-point, away from Γ, VASP relaxed 19 defect structures with PBEsol, and then, with r²SCAN, the best at each charge that the defect held. A relaxation stops, often at its first step in the second functional, once it is predicted to gain under 4 meV more in the first or 8 meV in the second, and that gain is counted. One that runs out of steps may have up to 50 meV left. The size correction (after Kumagai and Oba) uses a static permittivity of 6.1 to 10.7 by axis. Of three sites it is on the one that is lowest at a charge of 0, by 0.01 and 0.29 eV in PBEsol. Its other charges were started only there, and on another site its levels may differ. Of the 19 sites that O has, only three were calculated.", "An electron that might trap itself beside it wasn't sought. Only the nearest neighbours are listed, so longer bonds may be left out.", "The remaining notes are on the crystal's structure and ground state.", "The gap in r²SCAN is typically 20 to 30% too narrow, by our tests."], "caution": "Some of these results are doubtful; see the notes after them.", "structure": {"cell": {"a": 6.872, "b": 9.173, "c": 12.82, "alpha": 109.59, "beta": 99.91, "gamma": 91.63}, "sites": [["Ca", "2i", 0.0264, 0.1837, 0.1478], ["Ca", "2i", 0.0986, 0.6484, 0.3338], ["Ca", "2i", 0.1878, 0.0094, 0.6348], ["Ca", "2i", 0.3537, 0.8716, 0.1223], ["P", "2i", 0.125, 0.1875, 0.88], ["P", "2i", 0.2049, 0.6307, 0.6212], ["P", "2i", 0.2728, 0.0526, 0.3754], ["P", "2i", 0.2857, 0.4621, 0.0923], ["P", "2i", 0.3733, 0.3314, 0.5833], ["P", "2i", 0.465, 0.759, 0.8496], ["O", "2i", 0.0023, 0.1172, 0.9436], ["O", "2i", 0.0061, 0.7753, 0.2126], ["O", "2i", 0.0496, 0.5941, 0.6795], ["O", "2i", 0.1113, 0.0958, 0.2973], ["O", "2i", 0.1286, 0.4324, 0.1523], ["O", "2i", 0.1601, 0.7245, 0.5462], ["O", "2i", 0.1792, 0.9681, 0.4417], ["O", "2i", 0.2197, 0.2677, 0.6307], ["O", "2i", 0.2404, 0.35, 0.9652], ["O", "2i", 0.2891, 0.0892, 0.8369], ["O", "2i", 0.2887, 0.477, 0.5504], ["O", "2i", 0.3066, 0.8138, 0.9163], ["O", "2i", 0.3355, 0.6204, 0.0943], ["O", "2i", 0.3502, 0.1336, 0.1202], ["O", "2i", 0.3892, 0.2156, 0.4635], ["O", "2i", 0.3902, 0.7255, 0.7181], ["O", "2i", 0.4241, 0.6185, 0.3492], ["O", "2i", 0.4378, 0.9725, 0.3201], ["O", "2i", 0.4901, 0.4047, 0.1422]], "relaxed_in": "r²SCAN", "starting_structure": "a calculated one from the Materials Project"}, "values": {"host_band_gap_eV": 10.13, "stable_charges": [2, 1, 0, -2], "transition_levels": [{"charges": "+2/+1", "above_valence_band_eV": 2.76, "below_conduction_band_eV": 7.37}, {"charges": "+1/0", "above_valence_band_eV": 3.04, "below_conduction_band_eV": 7.09}, {"charges": "0/-2", "above_valence_band_eV": 6.75, "below_conduction_band_eV": 3.38}]}, "ground_state": {"method": "r²SCAN", "program": "our DFT code", "energy_above_hull_meV_per_atom": 1, "magnetic_order": "none"}, "notes_on_the_results": {"notes": ["VASP then ran DD-RSH-CAM on five of the defect's structures and on the perfect cell, with the atoms held. Those are the states that were stable in r²SCAN or might become so, and the hybrid hasn't tested any other charge. The valence-band top is the perfect cell's highest level, moved by r²SCAN's step from its k-point to the true top, and the gap of 10.1 eV is DD-RSH-CAM's by our DFT code. DD-RSH-CAM's share of exact exchange falls from 100% at short range to 39% at long range, which is the inverse of the crystal's electronic permittivity, and is half way between at 0.3 Å.", "As the Fermi level rises through the gap, the defect's charge goes from +2 to +1, then 0, then −2. (+2/+1) lies 2.76 eV above the valence-band top and 7.37 eV below the conduction-band bottom. (+1/0) lies 3.04 eV above the valence-band top and 7.09 eV below the conduction-band bottom. (0/−2) lies 6.75 eV above the valence-band top and 3.38 eV below the conduction-band bottom. It takes more than one electron at once (negative U), and there the charge −1 lies 1.84 eV higher.", "Counting from the valence-band top, the study from r²SCAN's energies, in HSE06's gap of 7.4 eV, has (+2/+1) at 0.94 eV; (+1/0) at 1.41 eV; (0/−2) at 4.61 eV. That puts (+2/+1) 6.50 eV, (+1/0) 6.03 eV and (0/−2) 2.82 eV below HSE06's conduction-band bottom.", "At a charge of 0, it has 1 P at 1.98 Å and 3 Ca at 2.63 to 2.91 Å, where O had 1 P at 1.53 Å and 3 Ca at 2.37 to 2.78 Å, and lies 0.4 Å off the site. At a charge of +1, with one unpaired electron and 76% of the atoms' spin on one S, it has 1 P at 2.04 Å and 2 Ca at 2.72 to 2.87 Å, where O had 1 P at 1.53 Å and 2 Ca at 2.37 to 2.78 Å, and lies 0.5 Å off the site. At a charge of −2, it has 1 P at 1.97 Å and 2 Ca at 2.67 to 2.75 Å, where O had 1 P at 1.53 Å and 2 Ca at 2.37 to 2.78 Å, and 2 P atoms have moved 0.9 Å off their sites. At a charge of +2, it has 1 O at 1.72 Å, where O had 1 P at 1.53 Å (of which 1 P is now 2.14 Å away), and lies 1.0 Å off the site, and 2 O atoms have moved 0.8 to 1.1 Å towards the defect's site.", "At a charge of −2, DD-RSH-CAM leaves a force of 1.4 eV/Å, net of any in the perfect cell, on an atom, so that state might gain up to some tenths of an eV by relaxing.", "In the study in r²SCAN, the last hole at a charge of +2 and +1 is bound hardly more deeply, if at all, than one that traps itself in the perfect crystal, which gains 1.32 eV with its self-interaction avoided. So it may belong or pass to the host, and those charges may not be stable. In our tests on nine oxides of Zn, Cd or main-group metals, DD-RSH-CAM's gap was always wider than the measured one, by 0.7 eV on average. So this gap may be too wide, and levels may lie nearer one edge or both than is given."], "on_the_method": {"known_error": "This sort of defect wasn't checked systematically, but donors' levels deeper than 0.1 eV were 0.4 eV from measured ones on average, and anion vacancies' 0.2 eV."}}, "run_times": {"this_property": ["Our DFT code, r²SCAN DFPT permittivity and Born charges with their ground state (58 atoms, 18 k-points, further k-points of its own for the field's response): 59 s on 16 vCPUs (AMD EPYC).", "Our DFT code, RPA@r²SCAN dielectric matrix at one q-point with its ground state (58 atoms, 2 k-points, 3,115 empty bands, 100 eV screening cutoff): 5.0 min on 16 vCPUs (AMD EPYC).", "Our DFT code, DD-RSH-CAM single point (58 atoms, 12 k-points): 5.5 min on 32 vCPUs (AMD EPYC).", "Our DFT code, DD-RSH-CAM's screened stand-in single point with band energies (58 atoms, 12 k-points, bands at 1 k-point): 4.0 min on 32 vCPUs (AMD EPYC).", "Our DFT code, r²SCAN single point (58 atoms, 18 k-points): 13 s on 16 vCPUs (AMD EPYC).", "Our DFT code, HSE06 single point with band energies (58 atoms, 12 k-points, bands at 1 k-point): 4.4 min on 32 vCPUs (AMD EPYC).", "Our DFT code, r²SCAN single point with band energies (58 atoms, 36 k-points, bands at 4 k-points): 26 s on 16 vCPUs (AMD EPYC).", "Our DFT code, r²SCAN DFPT Γ-point phonons, permittivity and Born charges with their ground state (58 atoms, 18 k-points, further k-points of its own for the field's response): 5.6 min on 16 vCPUs (AMD EPYC).", "pydefect, finite-size charge corrections, 21 runs: 2 to 4 s each on 4 vCPUs, summing to 50 s.", "Its runs, timed or not, include those on the perfect crystal, and the semilocal search for the defect's structures."]}}